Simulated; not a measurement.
{"formula": "RbSrVF6", "space_group": "Imma", "property": "relaxed structure and formation energy", "method": {"name": "r²SCAN+U (U = 1 eV on V)", "program": "dft", "known_error": "On oxides and halides with a U in our tests, it missed measured formation enthalpies by 0.03 eV per atom and volumes by 1% on average. Its competing phases and elements may have used any of our builds. Put on one zero, their energies agreed within 0.13 meV per atom in nine of ten, but about one magnetic run in fifty ended in another state."}, "notes": ["A learned potential took the relaxation's first steps, and DFT finished it. No distortion of lower symmetry was looked for, except any that an order of spins or orbitals brings, so the crystal may be unstable against one.", "The hull is built from a list of measured and predicted phases of these elements, in the same method. Most of those were relaxed by a learned potential and then loosely by DFT, which in a few left the potential's cell as it was.", "The energies of the metals with a U, and of O₂, F₂ and Cl₂, each have a shift that is fitted to measured formation enthalpies.", "In our tests on fluorides of Cr and Co, the method favoured the metal's higher valence by about 0.2 eV per metal atom, which bears on the energy above the hull.", "A label such as F1 counts that element's sites, in the structure's order.", "The formation energy is relative to bcc Rb, fcc Sr (ferromagnetic in r²SCAN, unlike the real metal; the moments lower that metal by about 8 meV per Sr atom), V's fitted energy and F₂'s fitted energy.", "Our list of phases has no other structure of this formula, so none was compared.", "In our tests on five chlorides and bromides, the gap in r²SCAN with a U was up to 1.5 eV too narrow. We have tested no fluoride, whose gap may be several eV too narrow.", "r²SCAN+U can choose the wrong magnetic order, or give one to a crystal that really has none."], "caution": "Some of these results are doubtful; see the notes after them.", "structure": {"cell": {"a": 7.5, "b": 7.878, "c": 10.164}, "sites": [["Rb", "4e", 0, 0.25, 0.5948], ["Sr", "4a", 0, 0, 0], ["V", "4c", 0.25, 0.25, 0.25], ["F", "4e", 0, 0.25, 0.1783], ["F", "4e", 0, 0.25, 0.8727], ["F", "16j", 0.2123, 0.079, 0.3798]], "relaxed_in": "r²SCAN+U (U = 1 eV on V)", "before_relaxation": {"source": "a calculated one from the Alexandria database", "space_group": "Imma", "cell": {"a": 7.67, "b": 7.984, "c": 10.378}, "sites": [["Rb", "4e", 0, 0.25, 0.5983], ["Sr", "4a", 0, 0, 0], ["V", "4c", 0.25, 0.25, 0.25], ["F", "4e", 0, 0.25, 0.1815], ["F", "4e", 0, 0.25, 0.8753], ["F", "16j", 0.2162, 0.0778, 0.38]]}}, "values": {"formation_energy_eV_per_atom": -3.538, "energy_above_hull_meV_per_atom": 23, "band_gap_eV": 2.12, "gap_is_direct": true, "least_direct_gap_eV": 2.12, "density_g_per_cm3": 3.74, "volume_Å3_per_atom": 16.68, "magnetic_order": "antiferromagnetic", "kind_of_order_is_decided_in_this_method": false, "net_moment_μB_per_formula_unit": 0.0, "dimensions_of_bonding": 3, "is_polar": false, "nearest_neighbours_Å": {"V–F": 1.91, "Sr–F": 2.36, "Rb–F": 2.82}, "neighbours": {"Rb": "9 F (1 at 2.82, 4 at 3.02 and 4 at 3.05 Å)", "Sr": "8 F (2 at 2.36, 4 at 2.56 and 2 at 2.68 Å) [distorted SrF₈ hexagonal bipyramid]", "V": "6 F (4 at 1.91 and 2 at 2.01 Å) [VF₆ octahedron, angles 84 to 96°]", "F1": "2 V at 2.01 Å (137° apart) and 2 Sr at 2.68 Å", "F2": "2 Sr at 2.36 Å (113° apart) and 1 Rb at 2.82 Å", "F3": "1 V at 1.91 Å, 1 Sr at 2.56 Å and 2 Rb at 3.02 and 3.05 Å"}, "shortest_distances_of_other_pairs_Å": {"Sr–V": 3.72, "V–V": 3.75, "Sr–Sr": 3.94, "Rb–V": 3.97}, "lowest_mixture_of_other_formulas": [{"formula": "RbVF4", "space_group": "Pbcm", "share_of_atoms": 0.667, "formation_energy_eV_per_atom": -3.214, "structure_is_by_analogy": true}, {"formula": "SrF2", "space_group": "Fm-3m", "share_of_atoms": 0.333, "formation_energy_eV_per_atom": -4.254, "structure_is_from": "the Materials Project"}], "energy_above_that_mixture_meV_per_atom": 23}, "notes_on_the_results": {"notes": ["The lowest orders that were compared lie within 1 meV per magnetic atom of each other, so in this method the crystal would order only below about 10 K, if at all, unless other pairs of spins couple more strongly.", "Through its 8 F, Sr shares edges with 2 Sr and 4 V. Through its 6 F, V shares edges with 4 Sr, and corners with 2 V (V–F–V 137°). That count leaves out Rb.", "The magnetic order is undecided, since the lowest states are too close to rank with confidence.", "The gap depends on the order: in r²SCAN+U and on the same k-points, another state, with a net moment of 2.0 μB per formula unit, has a gap that is 0.22 eV narrower.", "Occupations of the d shells' natural orbitals, out of 1 for each spin, with U = 1 eV on V: V, majority 0.99 × 2, 0.24, 0.16, 0.13 and minority 0.20, 0.15, 0.10, 0.07 × 2.", "The electrons with a U may settle in several states, and this is the lowest that a search found in this cell.", "The band gap is direct, at the zone-boundary point k = (0, 0, 1). The valence bands are as high at the zone-boundary point k = (0.5, 0, 0.5), to within 0.01 eV. The conduction bands are as low at the zone-boundary point k = (0.5, 0, 0.5), to within 0.01 eV. Here k is in the reciprocal axes of the conventional cell."]}, "run_times": {"relaxation_and_ground_state": ["The learned potential PET-OMat, first guess at the structure, which DFT may not use (18 atoms): 15 s on 4 vCPUs (AMD EPYC).", "r²SCAN+U single point, 10 runs: from 13 s (18 atoms, 3×3×3 k-mesh, light settings) to 54 s (36 atoms, 16 k-points, spin-polarised, light settings) on 4 vCPUs (Intel Xeon), summing to 4.4 min.", "r²SCAN+U single point, 6 runs (spin-polarised): from 16 s (36 atoms, 16 k-points, light settings) to 36 s (72 atoms, 8 k-points, light settings) on 16 vCPUs (Intel Xeon), summing to 2.3 min.", "r²SCAN+U search for the lowest filling of the orbitals, 2 runs (18 atoms, 2×2×2 k-mesh, spin-polarised, light settings): 24 s to 1.9 min each on 4 vCPUs (Intel Xeon).", "r²SCAN+U relaxation (18 atoms, 3×3×3 k-mesh, spin-polarised, 5 steps): 21 s on 16 vCPUs (Intel Xeon).", "r²SCAN+U single point with band energies, 2 runs (18 atoms, 5×5×5 k-mesh, spin-polarised): 15 s (bands at 26 k-points) and 32 s (bands at 81 k-points) on 16 vCPUs.", "Together these used 82 vCPU-minutes."]}}